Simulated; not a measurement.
{"formula": "V2OF5", "space_group": "C2", "property": "refractive index and optical absorption", "method": {"name": "r²SCAN+U by independent particles, moved to HSE06's gap, without excitons, local fields, phonons or spin–orbit coupling", "program": "dft", "known_error": "We have no test on magnets, and in our tests on 54 other crystals with direct gaps over 1.2 eV, it missed the refractive index measured below the gap by 3% on average."}, "notes": ["The onsets share the error of HSE06's gap. In our tests on seven magnetic oxides of Ti or V, HSE06's gap was 0.9 to 2.2 eV wider than the measured one.", "Coordinates of k are in the reciprocal axes of the conventional cell.", "The remaining notes are on the crystal's structure and ground state.", "In our tests on five chlorides and bromides, the gap in r²SCAN with a U was up to 1.5 eV too narrow. We have tested no fluoride, whose gap may be several eV too narrow.", "r²SCAN+U can choose the wrong magnetic order, or give one to a crystal that really has none."], "caution": "Some of these results are doubtful; see the notes after them.", "structure": {"cell": {"a": 8.891, "b": 5.13, "c": 9.35, "beta": 108.95}, "sites": [["V", "4c", 0.1112, 0, 0.3672], ["V", "4c", 0.1231, 0.5261, 0.871], ["O", "4c", 0.0324, 0.821, 0.7441], ["F", "2a", 0, 0.6165, 0], ["F", "2b", 0, 0.1281, 0.5], ["F", "4c", 0.0532, 0.3207, 0.2491], ["F", "4c", 0.2003, 0.2088, -0.0014], ["F", "4c", 0.2089, 0.7309, 0.5097], ["F", "4c", 0.2418, 0.4189, 0.7443]], "relaxed_in": "r²SCAN+U (U = 1 eV on V)", "starting_structure": "a calculated one from the Alexandria database"}, "values": {"refractive_index_at_long_wavelengths": 1.83, "electronic_permittivity": 3.35, "refractive_index_at_589_nm": 1.95, "refractive_index_at_589_nm_by_polarisation": {"at 34° from c": 1.71, "along b": 1.99, "at 53° from a": 2.12}, "birefringence_at_long_wavelengths": 0.312, "birefringence_at_589_nm": 0.408, "abbe_number": 6.8, "onset_of_direct_absorption_at_1_per_μm_eV": 2.85, "onset_above_band_gap_eV": 0.09, "onset_of_direct_absorption_at_10_per_μm_eV": 3.19, "direct_absorption_at_589_nm_per_μm": 0, "efficiency_of_an_ideal_solar_cell_0.5_μm_thick_by_direct_absorption_percent": 5.9}, "ground_state": {"method": "r²SCAN+U", "program": "dft", "energy_above_hull_meV_per_atom": 0, "magnetic_order": "ferromagnetic", "kind_of_order_is_decided_in_this_method": false}, "notes_on_the_results": {"notes": ["Every transition is moved up by 1.43 eV, which makes the least direct gap 2.85 eV, as in HSE06. The band gap in HSE06 is 2.76 eV, and without phonons nothing is absorbed between the two.", "The transition across r²SCAN+U's least direct gap, at a point near k = (0.57, 0.29, −0.53), is forbidden or nearly so: its Kane energy 2|p|²/m is under 0.01 eV. No transition at that point up to 3.0 eV higher has a mean Kane energy of 1 eV.", "Some polarisation reaches 1 per μm at 2.85 eV, and at 2.94 eV all of them do, a spread of 0.09 eV. The first polarisation lies along b and the last at 34° from a, 90° apart. In between, the strongest absorption falls back to 1.7 per μm, at 2.94 eV.", "Up to 10 eV, the mean ε₂, smoothed by 0.1 eV, has peaks of 5.0 at 3.5 eV, 1.5 at 6.3 eV and 2.8 at 7.4 eV.", "Sunlight (AM1.5G) offers 3.4 mA/cm² above the band gap of 2.76 eV, of which a film 500 nm thick on a mirror, with no reflection at its front, absorbs 2.6 by direct transitions. With only the radiative loss of a perfect absorber with that gap, a film's efficiency would be 5.9%. That is as uncertain as the absorption near the edge.", "The shift exceeds the gap that it corrects, so the strength of the absorption near the edge is uncertain. Where that absorption is strong, the index is uncertain too, even at long wavelengths. In a magnet one shift for all transitions is crude, and those within an ion's own shell, which colour many such crystals, are missing.", "The remaining notes are on the crystal's structure and ground state.", "The magnetic order is undecided, since the lowest states are too close to rank with confidence."]}, "run_times": {"this_property": ["HSE06 single point with band energies (16 atoms, 32 k-points, bands at 4 k-points, spin-polarised): 1.8 min on 16 vCPUs (Intel Xeon).", "r²SCAN+U single point with independent-particle optics (16 atoms, 192 k-points, 136 bands, k·p interpolation between the k-points, spin-polarised): 44 s on 16 vCPUs (AMD EPYC).", "r²SCAN+U single point with independent-particle optics (16 atoms, 192 k-points, 1 k-point for the optics, 41 empty bands, spin-polarised): 1.9 min on 16 vCPUs (Intel Xeon).", "Together these used 71 vCPU-minutes."]}}